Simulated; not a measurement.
{"material": "amorphous Nd₀.₇P₀.₃O₁.₈ on GaN", "family": "amorphous insulators on GaN and silicon carbide", "design": {"channel": "GaN", "host": "Nd", "guest": "P", "share": 0.3, "nitrogen": 0}, "what": "one periodic stack of amorphous Nd₀.₇P₀.₃O₁.₈ and GaN(0001), with two interfaces", "formula": "Ga120Nd25H18N120O74P11", "method": "Quenched from the melt with the learned potential PET-MAD, and partly relaxed in r²SCAN (our DFT code) with the channel's inner planes held. The barriers use this stack's line-up, HSE06 edges for the channel, and dielectric-dependent PBE0 edges for the vibrating glass. The channel is two mirrored halves, whose backs are capped with hydrogen and face each other across a gap.", "check_against_measurements": {"summary": "Barriers for holes were compared with 18 photoemission values from three groups, mostly of simple oxides on GaN. A change of insulator within one group's values was 0.63 eV off, against 1.03 eV for predicting no change, but among the metal oxides alone it was hardly better than predicting no change. Barriers for electrons failed the same check (1.6 eV off, no better than no change), and oxynitrides, the interface's own dipole and the other properties are unchecked.", "properties": {"barrier for holes": {"bar": "missed, with an error in a change of 0.63 eV, where 0.5 was allowed and predicting no change gives 1.03", "least_change_taken_as_resolved": "0.65 eV"}}, "failed": {"barrier for electrons": "an error in a change of 1.63 eV, against a bar of 0.50 and 1.60 for predicting no change"}}, "known_limit": "Against 12 measured cases on GaN and SiC, ten of this method's conduction edges were within about 0.8 eV, as often high as low. MgO's was about 3 eV too low, and that of an oxide of Al and Ti 1.5 eV too high. So a change in the barrier for electrons between insulators was no better than predicting none. Where our DFT code holds a lanthanide's 4f shell in the core, it uses pslibrary's PAW files with an added f projector. That projector was set by agreement with VASP, so a repeat in VASP isn't wholly independent.", "caveats": ["The learned potential treated Nd as La. DFT has Nd with its 4f shell in the core, so the edges leave out any 4f levels.", "By our own rule, a cell is partly crystallised if its cations' strongest Bragg peak is over half a perfect crystal's. Glassy ones have 0.15 to 0.4 of it, and some lie between.", "The hybrid's gaps of these glasses can miss those of real films by about 2 eV either way. Silica's is 9.9 eV against a measured 8.9 (Afanas'ev and Stesmans, 2000), and MgO's barriers on GaN are 2.3 eV for holes and 0.1 for electrons, against a measured 1.2 and 2.8 (Supardan and colleagues, 2019)."], "quench_ps": 13.8, "partly_crystallised": false, "strongest_bragg_peak_of_the_cations": 0.239, "barriers_ev": {"electrons": 3.482, "holes": -0.279}, "r2scan_gap_at_one_k_point_ev": 1.334, "largest_force_left_ev_angstrom": 0.237, "structure_from_learned_potential": {"lattice_angstrom": [[9.567, 5.524, 0.0], [-9.567, 5.524, 0.0], [0.0, 0.0, 47.025]], "sites_fractional": [["Ga", 0.0038, 0.5012, 0.5947], ["Ga", 0.172, 0.8324, 0.5926], ["Ga", 0.0024, 0.0034, 0.5935], ["Ga", 0.1738, 0.3361, 0.6012], ["Ga", 0.3339, 0.6649, 0.5944], ["Ga", 0.3378, 0.1678, 0.5961], ["Ga", 0.5078, 0.5047, 0.5973], ["Ga", 0.6737, 0.8359, 0.5957], ["Ga", 0.5037, 0.0013, 0.5953], ["Ga", 0.6652, 0.3295, 0.5946], ["Ga", 0.8427, 0.6768, 0.5955], ["Ga", 0.8376, 0.1657, 0.5957], ["N", 0.1692, 0.6652, 0.5806], ["N", 0.3377, 0.0017, 0.5821], ["N", 0.1725, 0.1707, 0.5841], ["N", 0.3382, 0.5005, 0.5837], ["N", 0.5032, 0.8336, 0.5841], ["N", 0.5018, 0.3352, 0.5828], ["N", 0.6729, 0.6706, 0.5825], ["N", 0.8357, 0.0013, 0.5809], ["N", 0.6719, 0.1669, 0.5825], ["N", 0.8337, 0.5001, 0.5841], ["N", 0.0091, 0.84, 0.5815], ["N", 0.0055, 0.3337, 0.5845], ["Ga", 0.167, 0.6662, 0.5398], ["Ga", 0.3341, 0.0009, 0.5406], ["Ga", 0.1681, 0.1684, 0.5418], ["Ga", 0.3335, 0.4989, 0.5419], ["Ga", 0.5006, 0.8333, 0.5413], ["Ga", 0.4999, 0.334, 0.5411], ["Ga", 0.667, 0.6669, 0.5412], ["Ga", 0.8332, 0.0, 0.5402], ["Ga", 0.6678, 0.1667, 0.5408], ["Ga", 0.8332, 0.5001, 0.5413], ["Ga", 0.0007, 0.8341, 0.5402], ["Ga", 0.0016, 0.333, 0.5419], ["N", 0.0, 0.5, 0.5278], ["N", 0.1667, 0.8333, 0.5278], ["N", 0.0, 0.0, 0.5278], ["N", 0.1667, 0.3333, 0.5278], ["N", 0.3333, 0.6667, 0.5278], ["N", 0.3333, 0.1667, 0.5278], ["N", 0.5, 0.5, 0.5278], ["N", 0.6667, 0.8333, 0.5278], ["N", 0.5, 0.0, 0.5278], ["N", 0.6667, 0.3333, 0.5278], ["N", 0.8333, 0.6667, 0.5278], ["N", 0.8333, 0.1667, 0.5278], ["Ga", 0.0, 0.5, 0.4862], ["Ga", 0.1667, 0.8333, 0.4862], ["Ga", 0.0, 0.0, 0.4862], ["Ga", 0.1667, 0.3333, 0.4862], ["Ga", 0.3333, 0.6667, 0.4862], ["Ga", 0.3333, 0.1667, 0.4862], ["Ga", 0.5, 0.5, 0.4862], ["Ga", 0.6667, 0.8333, 0.4862], ["Ga", 0.5, 0.0, 0.4862], ["Ga", 0.6667, 0.3333, 0.4862], ["Ga", 0.8333, 0.6667, 0.4862], ["Ga", 0.8333, 0.1667, 0.4862], ["N", 0.1667, 0.6667, 0.4726], ["N", 0.3333, 1.0, 0.4726], ["N", 0.1667, 0.1667, 0.4726], ["N", 0.3333, 0.5, 0.4726], ["N", 0.5, 0.8333, 0.4726], ["N", 0.5, 0.3333, 0.4726], ["N", 0.6667, 0.6667, 0.4726], ["N", 0.8333, 1.0, 0.4726], ["N", 0.6667, 0.1667, 0.4726], ["N", 0.8333, 0.5, 0.4726], ["N", 0.0, 0.8333, 0.4726], ["N", 1.0, 0.3333, 0.4726], ["Ga", 0.1667, 0.6667, 0.431], ["Ga", 0.3333, 1.0, 0.431], ["Ga", 0.1667, 0.1667, 0.431], ["Ga", 0.3333, 0.5, 0.431], ["Ga", 0.5, 0.8333, 0.431], ["Ga", 0.5, 0.3333, 0.431], ["Ga", 0.6667, 0.6667, 0.431], ["Ga", 0.8333, 1.0, 0.431], ["Ga", 0.6667, 0.1667, 0.431], ["Ga", 0.8333, 0.5, 0.431], ["Ga", 0.0, 0.8333, 0.431], ["Ga", 1.0, 0.3333, 0.431], ["N", 0.0, 0.5, 0.4174], ["N", 0.1667, 0.8333, 0.4174], ["N", 0.0, 0.0, 0.4174], ["N", 0.1667, 0.3333, 0.4174], ["N", 0.3333, 0.6667, 0.4174], ["N", 0.3333, 0.1667, 0.4174], ["N", 0.5, 0.5, 0.4174], ["N", 0.6667, 0.8333, 0.4174], ["N", 0.5, 0.0, 0.4174], ["N", 0.6667, 0.3333, 0.4174], ["N", 0.8333, 0.6667, 0.4174], ["N", 0.8333, 0.1667, 0.4174], ["Ga", 0.0, 0.5, 0.3757], ["Ga", 0.1667, 0.8333, 0.3757], ["Ga", 0.0, 0.0, 0.3757], ["Ga", 0.1667, 0.3333, 0.3757], ["Ga", 0.3333, 0.6667, 0.3757], ["Ga", 0.3333, 0.1667, 0.3757], ["Ga", 0.5, 0.5, 0.3757], ["Ga", 0.6667, 0.8333, 0.3757], ["Ga", 0.5, 0.0, 0.3757], ["Ga", 0.6667, 0.3333, 0.3757], ["Ga", 0.8333, 0.6667, 0.3757], ["Ga", 0.8333, 0.1667, 0.3757], ["N", 0.1667, 0.6667, 0.3621], ["N", 0.3333, 1.0, 0.3621], ["N", 0.1667, 0.1667, 0.3621], ["N", 0.3333, 0.5, 0.3621], ["N", 0.5, 0.8333, 0.3621], ["N", 0.5, 0.3333, 0.3621], ["N", 0.6667, 0.6667, 0.3621], ["N", 0.8333, 1.0, 0.3621], ["N", 0.6667, 0.1667, 0.3621], ["N", 0.8333, 0.5, 0.3621], ["N", 0.0, 0.8333, 0.3621], ["N", 1.0, 0.3333, 0.3621], ["H", 0.3333, 1.0, 0.3404], ["H", 0.1667, 0.1667, 0.3404], ["H", 0.3333, 0.5, 0.3404], ["H", 0.5, 0.8333, 0.3404], ["H", 0.6667, 0.6667, 0.3404], ["H", 0.6667, 0.1667, 0.3404], ["H", 0.8333, 0.5, 0.3404], ["H", 0.0, 0.8333, 0.3404], ["H", 1.0, 0.3333, 0.3404], ["Ga", 0.9971, 0.5006, 0.9984], ["Ga", 0.1687, 0.8318, 0.0033], ["Ga", 0.001, 0.9959, 0.9979], ["Ga", 0.1674, 0.3273, 0.9991], ["Ga", 0.3315, 0.661, 0.0017], ["Ga", 0.334, 0.1619, 0.0033], ["Ga", 0.4994, 0.4983, 0.0037], ["Ga", 0.6643, 0.8286, 0.0023], ["Ga", 0.5021, 0.9975, 0.004], ["Ga", 0.6689, 0.3277, 0.9969], ["Ga", 0.8334, 0.6652, 0.9987], ["Ga", 0.832, 0.1614, 0.9962], ["N", 0.1667, 0.6633, 0.0135], ["N", 0.335, 0.9969, 0.0161], ["N", 0.166, 0.161, 0.0137], ["N", 0.3302, 0.4946, 0.0146], ["N", 0.4979, 0.8287, 0.0146], ["N", 0.5028, 0.3308, 0.0127], ["N", 0.6683, 0.6649, 0.0147], ["N", 0.8334, 0.997, 0.0121], ["N", 0.6698, 0.165, 0.013], ["N", 0.8297, 0.4966, 0.0126], ["N", 0.0004, 0.8302, 0.0133], ["N", 0.9986, 0.3307, 0.0113], ["Ga", 0.1661, 0.6653, 0.0556], ["Ga", 0.3334, 0.9995, 0.057], ["Ga", 0.1657, 0.1659, 0.0553], ["Ga", 0.332, 0.4986, 0.056], ["Ga", 0.4997, 0.8324, 0.0563], ["Ga", 0.5017, 0.333, 0.0554], ["Ga", 0.6681, 0.6669, 0.056], ["Ga", 0.8342, 0.001, 0.0545], ["Ga", 0.6689, 0.1681, 0.055], ["Ga", 0.8328, 0.4996, 0.0544], ["Ga", 0.9991, 0.8331, 0.0551], ["Ga", 0.9994, 0.3329, 0.0539], ["N", 0.0, 0.5, 0.0688], ["N", 0.1667, 0.8333, 0.0688], ["N", 0.0, 0.0, 0.0688], ["N", 0.1667, 0.3333, 0.0688], ["N", 0.3333, 0.6667, 0.0688], ["N", 0.3333, 0.1667, 0.0688], ["N", 0.5, 0.5, 0.0688], ["N", 0.6667, 0.8333, 0.0688], ["N", 0.5, 0.0, 0.0688], ["N", 0.6667, 0.3333, 0.0688], ["N", 0.8333, 0.6667, 0.0688], ["N", 0.8333, 0.1667, 0.0688], ["Ga", 0.0, 0.5, 0.1105], ["Ga", 0.1667, 0.8333, 0.1105], ["Ga", 0.0, 0.0, 0.1105], ["Ga", 0.1667, 0.3333, 0.1105], ["Ga", 0.3333, 0.6667, 0.1105], ["Ga", 0.3333, 0.1667, 0.1105], ["Ga", 0.5, 0.5, 0.1105], ["Ga", 0.6667, 0.8333, 0.1105], ["Ga", 0.5, 0.0, 0.1105], ["Ga", 0.6667, 0.3333, 0.1105], ["Ga", 0.8333, 0.6667, 0.1105], ["Ga", 0.8333, 0.1667, 0.1105], ["N", 0.1667, 0.6667, 0.1241], ["N", 0.3333, 1.0, 0.1241], ["N", 0.1667, 0.1667, 0.1241], ["N", 0.3333, 0.5, 0.1241], ["N", 0.5, 0.8333, 0.1241], ["N", 0.5, 0.3333, 0.1241], ["N", 0.6667, 0.6667, 0.1241], ["N", 0.8333, 1.0, 0.1241], ["N", 0.6667, 0.1667, 0.1241], ["N", 0.8333, 0.5, 0.1241], ["N", 0.0, 0.8333, 0.1241], ["N", 1.0, 0.3333, 0.1241], ["Ga", 0.1667, 0.6667, 0.1657], ["Ga", 0.3333, 1.0, 0.1657], ["Ga", 0.1667, 0.1667, 0.1657], ["Ga", 0.3333, 0.5, 0.1657], ["Ga", 0.5, 0.8333, 0.1657], ["Ga", 0.5, 0.3333, 0.1657], ["Ga", 0.6667, 0.6667, 0.1657], ["Ga", 0.8333, 1.0, 0.1657], ["Ga", 0.6667, 0.1667, 0.1657], ["Ga", 0.8333, 0.5, 0.1657], ["Ga", 0.0, 0.8333, 0.1657], ["Ga", 1.0, 0.3333, 0.1657], ["N", 0.0, 0.5, 0.1793], ["N", 0.1667, 0.8333, 0.1793], ["N", 0.0, 0.0, 0.1793], ["N", 0.1667, 0.3333, 0.1793], ["N", 0.3333, 0.6667, 0.1793], ["N", 0.3333, 0.1667, 0.1793], ["N", 0.5, 0.5, 0.1793], ["N", 0.6667, 0.8333, 0.1793], ["N", 0.5, 0.0, 0.1793], ["N", 0.6667, 0.3333, 0.1793], ["N", 0.8333, 0.6667, 0.1793], ["N", 0.8333, 0.1667, 0.1793], ["Ga", 0.0, 0.5, 0.2209], ["Ga", 0.1667, 0.8333, 0.2209], ["Ga", 0.0, 0.0, 0.2209], ["Ga", 0.1667, 0.3333, 0.2209], ["Ga", 0.3333, 0.6667, 0.2209], ["Ga", 0.3333, 0.1667, 0.2209], ["Ga", 0.5, 0.5, 0.2209], ["Ga", 0.6667, 0.8333, 0.2209], ["Ga", 0.5, 0.0, 0.2209], ["Ga", 0.6667, 0.3333, 0.2209], ["Ga", 0.8333, 0.6667, 0.2209], ["Ga", 0.8333, 0.1667, 0.2209], ["N", 0.1667, 0.6667, 0.2345], ["N", 0.3333, 1.0, 0.2345], ["N", 0.1667, 0.1667, 0.2345], ["N", 0.3333, 0.5, 0.2345], ["N", 0.5, 0.8333, 0.2345], ["N", 0.5, 0.3333, 0.2345], ["N", 0.6667, 0.6667, 0.2345], ["N", 0.8333, 1.0, 0.2345], ["N", 0.6667, 0.1667, 0.2345], ["N", 0.8333, 0.5, 0.2345], ["N", 0.0, 0.8333, 0.2345], ["N", 1.0, 0.3333, 0.2345], ["H", 0.3333, 1.0, 0.2562], ["H", 0.1667, 0.1667, 0.2562], ["H", 0.3333, 0.5, 0.2562], ["H", 0.5, 0.8333, 0.2562], ["H", 0.6667, 0.6667, 0.2562], ["H", 0.6667, 0.1667, 0.2562], ["H", 0.8333, 0.5, 0.2562], ["H", 0.0, 0.8333, 0.2562], ["H", 1.0, 0.3333, 0.2562], ["O", 0.6313, 0.2946, 0.6351], ["Nd", 0.0669, 0.7043, 0.9234], ["O", 0.0916, 0.4471, 0.7954], ["O", 0.6663, 0.3148, 0.9574], ["O", 0.5922, 0.101, 0.7898], ["O", 0.8818, 0.7114, 0.6331], ["Nd", 0.1486, 0.7106, 0.7873], ["O", 0.6164, 0.3188, 0.8887], ["O", 0.8472, 0.663, 0.9013], ["O", 0.3717, 0.1827, 0.8664], ["Nd", 0.0779, 0.0218, 0.7968], ["O", 0.9756, 0.0068, 0.6331], ["O", 0.5079, 0.0309, 0.6345], ["Nd", 0.7604, 0.486, 0.785], ["O", 0.3192, 0.5107, 0.8232], ["O", 0.5889, 0.0473, 0.8664], ["O", 0.9082, 0.2886, 0.7013], ["O", 0.3559, 0.6495, 0.9614], ["O", 0.2461, 0.423, 0.7173], ["Nd", 0.0612, 0.8834, 0.6664], ["P", 0.8402, 0.0017, 0.6463], ["O", 0.9838, 0.0988, 0.7539], ["P", 0.4747, 0.314, 0.8833], ["Nd", 0.3317, 0.947, 0.8579], ["Nd", 0.5944, 0.7346, 0.7928], ["O", 0.837, 0.1317, 0.6351], ["O", 0.4172, 0.8392, 0.7857], ["Nd", 0.9464, 0.7677, 0.8532], ["O", 0.998, 0.0014, 0.8997], ["O", 0.8194, 0.1511, 0.9568], ["O", 0.7372, 0.4242, 0.7043], ["O", 0.9648, 0.6281, 0.755], ["O", 0.2034, 0.3495, 0.639], ["P", 0.3487, 0.9939, 0.9523], ["O", 0.4699, 0.0016, 0.7431], ["O", 0.149, 0.5688, 0.9064], ["O", 0.1376, 0.9008, 0.7604], ["O", 0.6936, 0.5758, 0.7387], ["Nd", 0.6683, 0.4889, 0.9318], ["O", 0.4792, 0.9917, 0.9633], ["O", 0.6374, 0.3365, 0.8223], ["O", 0.3659, 0.1528, 0.6358], ["O", 0.2151, 0.8608, 0.9629], ["O", 0.1267, 0.0263, 0.7048], ["Nd", 0.1863, 0.156, 0.9276], ["Nd", 0.8078, 0.3626, 0.8525], ["O", 0.5407, 0.5264, 0.6356], ["Nd", 0.9658, 0.1468, 0.8657], ["O", 0.1542, 0.3068, 0.8974], ["Nd", 0.996, 0.5228, 0.717], ["Nd", 0.6594, 0.1315, 0.9218], ["O", 0.8464, 0.2065, 0.8311], ["O", 0.6187, 0.7935, 0.9621], ["O", 0.834, 0.809, 0.7828], ["P", 0.49, 0.6538, 0.9513], ["P", 0.329, 0.5775, 0.731], ["O", 0.5884, 0.5362, 0.7982], ["Nd", 0.3062, 0.5379, 0.8812], ["Nd", 0.0457, 0.1915, 0.7109], ["O", 0.1753, 0.3115, 0.9607], ["Nd", 0.6873, 0.1878, 0.7176], ["O", 0.8188, 0.3232, 0.7544], ["Nd", 0.3141, 0.0939, 0.7395], ["Nd", 0.4262, 0.3393, 0.8171], ["O", 0.9256, 0.5859, 0.8216], ["Nd", 0.7334, 0.5357, 0.6602], ["P", 0.1693, 0.6663, 0.6455], ["O", 0.972, 0.974, 0.8393], ["O", 0.4092, 0.6665, 0.7051], ["O", 0.135, 0.8087, 0.8795], ["O", 0.441, 0.7941, 0.8708], ["O", 0.8585, 0.9978, 0.678], ["O", 0.2136, 0.6105, 0.7407], ["O", 0.0331, 0.5397, 0.6339], ["O", 0.5048, 0.6445, 0.9195], ["O", 0.3443, 0.1234, 0.9636], ["Nd", 0.854, 0.1815, 0.7851], ["O", 0.1615, 0.6757, 0.677], ["O", 0.4921, 0.4421, 0.867], ["P", 0.5004, 0.1557, 0.6472], ["O", 0.5429, 0.3124, 0.7373], ["O", 0.17, 0.88, 0.8214], ["O", 0.1277, 0.2606, 0.8185], ["O", 0.6543, 0.9538, 0.7613], ["P", 0.6229, 0.447, 0.7203], ["P", 0.5288, 0.9728, 0.771], ["O", 0.4246, 0.3197, 0.9135], ["O", 0.6918, 0.9315, 0.8935], ["O", 0.5053, 0.1551, 0.6791], ["O", 0.6548, 0.8786, 0.8404], ["O", 0.0978, 0.4315, 0.8492], ["O", 0.8249, 0.6754, 0.9598], ["O", 0.0055, 0.9905, 0.9591], ["O", 0.2992, 0.6579, 0.6348], ["O", 0.4228, 0.5887, 0.7554], ["O", 0.9177, 0.7026, 0.6925], ["Nd", 0.8261, 0.8577, 0.9276], ["O", 0.8534, 0.2627, 0.8972], ["P", 0.5974, 0.9104, 0.8671], ["P", 0.1581, 0.4148, 0.8207], ["Nd", 0.0272, 0.3627, 0.9342], ["O", 0.541, 0.4644, 0.6956], ["O", 0.0034, 0.5294, 0.9599], ["O", 0.3529, 0.998, 0.9201], ["O", 0.3045, 0.1834, 0.7809], ["Nd", 0.3695, 0.5064, 0.6682], ["Nd", 0.9172, 0.8116, 0.7394], ["O", 0.1865, 0.8055, 0.6323], ["O", 0.5024, 0.529, 0.9638], ["O", 0.7095, 0.8682, 0.6351]]}, "structure_after_r2scan": {"lattice_angstrom": [[9.567, 5.524, 0.0], [-9.567, 5.524, 0.0], [0.0, 0.0, 47.025]], "sites_fractional": [["Ga", 0.001, 0.5019, 0.5955], ["Ga", 0.1692, 0.8347, 0.5941], ["Ga", 0.0004, 0.003, 0.5949], ["Ga", 0.169, 0.3355, 0.601], ["Ga", 0.3287, 0.6658, 0.5972], ["Ga", 0.3357, 0.1691, 0.5964], ["Ga", 0.5033, 0.5058, 0.5982], ["Ga", 0.6714, 0.8364, 0.5968], ["Ga", 0.5017, 0.0024, 0.5958], ["Ga", 0.6638, 0.3313, 0.5955], ["Ga", 0.8394, 0.676, 0.5975], ["Ga", 0.8364, 0.1668, 0.5961], ["N", 0.1674, 0.6675, 0.5815], ["N", 0.3354, 0.002, 0.5823], ["N", 0.1696, 0.1698, 0.584], ["N", 0.3347, 0.5033, 0.5842], ["N", 0.4997, 0.8331, 0.5849], ["N", 0.5003, 0.3369, 0.583], ["N", 0.6705, 0.6711, 0.5831], ["N", 0.8344, 0.0016, 0.5813], ["N", 0.6703, 0.1683, 0.5828], ["N", 0.8316, 0.501, 0.5841], ["N", 0.0051, 0.8389, 0.5823], ["N", 0.0024, 0.3351, 0.584], ["Ga", 0.1672, 0.6666, 0.5407], ["Ga", 0.3336, 0.0007, 0.5411], ["Ga", 0.1674, 0.168, 0.5421], ["Ga", 0.3333, 0.5, 0.5425], ["Ga", 0.4998, 0.8327, 0.5421], ["Ga", 0.4998, 0.3344, 0.5416], ["Ga", 0.667, 0.667, 0.5419], ["Ga", 0.8332, 1.0, 0.5407], ["Ga", 0.6678, 0.1671, 0.5412], ["Ga", 0.833, 0.5004, 0.5419], ["Ga", 0.0002, 0.8339, 0.541], ["Ga", 0.0011, 0.3334, 0.5421], ["N", 0.0, 0.5, 0.5278], ["N", 0.1667, 0.8333, 0.5278], ["N", 0.0, 0.0, 0.5278], ["N", 0.1667, 0.3333, 0.5278], ["N", 0.3333, 0.6667, 0.5278], ["N", 0.3333, 0.1667, 0.5278], ["N", 0.5, 0.5, 0.5278], ["N", 0.6667, 0.8333, 0.5278], ["N", 0.5, 0.0, 0.5278], ["N", 0.6667, 0.3333, 0.5278], ["N", 0.8333, 0.6667, 0.5278], ["N", 0.8333, 0.1667, 0.5278], ["Ga", 0.0, 0.5, 0.4862], ["Ga", 0.1667, 0.8333, 0.4862], ["Ga", 0.0, 0.0, 0.4862], ["Ga", 0.1667, 0.3333, 0.4862], ["Ga", 0.3333, 0.6667, 0.4862], ["Ga", 0.3333, 0.1667, 0.4862], ["Ga", 0.5, 0.5, 0.4862], ["Ga", 0.6667, 0.8333, 0.4862], ["Ga", 0.5, 0.0, 0.4862], ["Ga", 0.6667, 0.3333, 0.4862], ["Ga", 0.8333, 0.6667, 0.4862], ["Ga", 0.8333, 0.1667, 0.4862], ["N", 0.1667, 0.6667, 0.4726], ["N", 0.3333, 1.0, 0.4726], ["N", 0.1667, 0.1667, 0.4726], ["N", 0.3333, 0.5, 0.4726], ["N", 0.5, 0.8333, 0.4726], ["N", 0.5, 0.3333, 0.4726], ["N", 0.6667, 0.6667, 0.4726], ["N", 0.8333, 1.0, 0.4726], ["N", 0.6667, 0.1667, 0.4726], ["N", 0.8333, 0.5, 0.4726], ["N", 0.0, 0.8333, 0.4726], ["N", 1.0, 0.3333, 0.4726], ["Ga", 0.1667, 0.6667, 0.431], ["Ga", 0.3333, 1.0, 0.431], ["Ga", 0.1667, 0.1667, 0.431], ["Ga", 0.3333, 0.5, 0.431], ["Ga", 0.5, 0.8333, 0.431], ["Ga", 0.5, 0.3333, 0.431], ["Ga", 0.6667, 0.6667, 0.431], ["Ga", 0.8333, 1.0, 0.431], ["Ga", 0.6667, 0.1667, 0.431], ["Ga", 0.8333, 0.5, 0.431], ["Ga", 0.0, 0.8333, 0.431], ["Ga", 1.0, 0.3333, 0.431], ["N", 0.0, 0.5, 0.4174], ["N", 0.1667, 0.8333, 0.4174], ["N", 0.0, 0.0, 0.4174], ["N", 0.1667, 0.3333, 0.4174], ["N", 0.3333, 0.6667, 0.4174], ["N", 0.3333, 0.1667, 0.4174], ["N", 0.5, 0.5, 0.4174], ["N", 0.6667, 0.8333, 0.4174], ["N", 0.5, 0.0, 0.4174], ["N", 0.6667, 0.3333, 0.4174], ["N", 0.8333, 0.6667, 0.4174], ["N", 0.8333, 0.1667, 0.4174], ["Ga", 0.0, 0.5, 0.3757], ["Ga", 0.1667, 0.8333, 0.3757], ["Ga", 0.0, 0.0, 0.3757], ["Ga", 0.1667, 0.3333, 0.3757], ["Ga", 0.3333, 0.6667, 0.3757], ["Ga", 0.3333, 0.1667, 0.3757], ["Ga", 0.5, 0.5, 0.3757], ["Ga", 0.6667, 0.8333, 0.3757], ["Ga", 0.5, 0.0, 0.3757], ["Ga", 0.6667, 0.3333, 0.3757], ["Ga", 0.8333, 0.6667, 0.3757], ["Ga", 0.8333, 0.1667, 0.3757], ["N", 0.1667, 0.6667, 0.3621], ["N", 0.3333, 1.0, 0.3621], ["N", 0.1667, 0.1667, 0.3621], ["N", 0.3333, 0.5, 0.3621], ["N", 0.5, 0.8333, 0.3621], ["N", 0.5, 0.3333, 0.3621], ["N", 0.6667, 0.6667, 0.3621], ["N", 0.8333, 1.0, 0.3621], ["N", 0.6667, 0.1667, 0.3621], ["N", 0.8333, 0.5, 0.3621], ["N", 0.0, 0.8333, 0.3621], ["N", 1.0, 0.3333, 0.3621], ["H", 0.3333, 1.0, 0.3404], ["H", 0.1667, 0.1667, 0.3404], ["H", 0.3333, 0.5, 0.3404], ["H", 0.5, 0.8333, 0.3404], ["H", 0.6667, 0.6667, 0.3404], ["H", 0.6667, 0.1667, 0.3404], ["H", 0.8333, 0.5, 0.3404], ["H", 0.0, 0.8333, 0.3404], ["H", 1.0, 0.3333, 0.3404], ["Ga", 0.9962, 0.4992, 0.9993], ["Ga", 0.1691, 0.8327, 0.0018], ["Ga", 0.9992, 0.9952, 0.9969], ["Ga", 0.1636, 0.3264, 0.9985], ["Ga", 0.3311, 0.6617, 0.0015], ["Ga", 0.3317, 0.1625, 0.0025], ["Ga", 0.4982, 0.4988, 0.0037], ["Ga", 0.6644, 0.8296, 0.0019], ["Ga", 0.5017, 0.9994, 0.0037], ["Ga", 0.6684, 0.3299, 0.996], ["Ga", 0.8323, 0.6641, 0.9978], ["Ga", 0.831, 0.1636, 0.9955], ["N", 0.1677, 0.6657, 0.0136], ["N", 0.3335, 0.9975, 0.0157], ["N", 0.164, 0.1606, 0.0134], ["N", 0.3283, 0.4944, 0.0145], ["N", 0.4979, 0.8301, 0.0145], ["N", 0.5009, 0.3309, 0.0126], ["N", 0.6678, 0.6657, 0.0146], ["N", 0.8327, 0.9981, 0.0119], ["N", 0.669, 0.1671, 0.013], ["N", 0.8283, 0.4968, 0.013], ["N", 0.0006, 0.83, 0.0127], ["N", 0.9971, 0.33, 0.0121], ["Ga", 0.1662, 0.6661, 0.0553], ["Ga", 0.3329, 0.9995, 0.0565], ["Ga", 0.1653, 0.1658, 0.0548], ["Ga", 0.3314, 0.4984, 0.0556], ["Ga", 0.4998, 0.8327, 0.0559], ["Ga", 0.5015, 0.3328, 0.0549], ["Ga", 0.6683, 0.6672, 0.0556], ["Ga", 0.8343, 0.0013, 0.054], ["Ga", 0.6692, 0.1688, 0.0545], ["Ga", 0.8321, 0.4996, 0.0542], ["Ga", 0.9993, 0.833, 0.0544], ["Ga", 0.9991, 0.3325, 0.0538], ["N", 0.0, 0.5, 0.0688], ["N", 0.1667, 0.8333, 0.0688], ["N", 0.0, 0.0, 0.0688], ["N", 0.1667, 0.3333, 0.0688], ["N", 0.3333, 0.6667, 0.0688], ["N", 0.3333, 0.1667, 0.0688], ["N", 0.5, 0.5, 0.0688], ["N", 0.6667, 0.8333, 0.0688], ["N", 0.5, 0.0, 0.0688], ["N", 0.6667, 0.3333, 0.0688], ["N", 0.8333, 0.6667, 0.0688], ["N", 0.8333, 0.1667, 0.0688], ["Ga", 0.0, 0.5, 0.1105], ["Ga", 0.1667, 0.8333, 0.1105], ["Ga", 0.0, 0.0, 0.1105], ["Ga", 0.1667, 0.3333, 0.1105], ["Ga", 0.3333, 0.6667, 0.1105], ["Ga", 0.3333, 0.1667, 0.1105], ["Ga", 0.5, 0.5, 0.1105], ["Ga", 0.6667, 0.8333, 0.1105], ["Ga", 0.5, 0.0, 0.1105], ["Ga", 0.6667, 0.3333, 0.1105], ["Ga", 0.8333, 0.6667, 0.1105], ["Ga", 0.8333, 0.1667, 0.1105], ["N", 0.1667, 0.6667, 0.1241], ["N", 0.3333, 1.0, 0.1241], ["N", 0.1667, 0.1667, 0.1241], ["N", 0.3333, 0.5, 0.1241], ["N", 0.5, 0.8333, 0.1241], ["N", 0.5, 0.3333, 0.1241], ["N", 0.6667, 0.6667, 0.1241], ["N", 0.8333, 1.0, 0.1241], ["N", 0.6667, 0.1667, 0.1241], ["N", 0.8333, 0.5, 0.1241], ["N", 0.0, 0.8333, 0.1241], ["N", 1.0, 0.3333, 0.1241], ["Ga", 0.1667, 0.6667, 0.1657], ["Ga", 0.3333, 1.0, 0.1657], ["Ga", 0.1667, 0.1667, 0.1657], ["Ga", 0.3333, 0.5, 0.1657], ["Ga", 0.5, 0.8333, 0.1657], ["Ga", 0.5, 0.3333, 0.1657], ["Ga", 0.6667, 0.6667, 0.1657], ["Ga", 0.8333, 1.0, 0.1657], ["Ga", 0.6667, 0.1667, 0.1657], ["Ga", 0.8333, 0.5, 0.1657], ["Ga", 0.0, 0.8333, 0.1657], ["Ga", 1.0, 0.3333, 0.1657], ["N", 0.0, 0.5, 0.1793], ["N", 0.1667, 0.8333, 0.1793], ["N", 0.0, 0.0, 0.1793], ["N", 0.1667, 0.3333, 0.1793], ["N", 0.3333, 0.6667, 0.1793], ["N", 0.3333, 0.1667, 0.1793], ["N", 0.5, 0.5, 0.1793], ["N", 0.6667, 0.8333, 0.1793], ["N", 0.5, 0.0, 0.1793], ["N", 0.6667, 0.3333, 0.1793], ["N", 0.8333, 0.6667, 0.1793], ["N", 0.8333, 0.1667, 0.1793], ["Ga", 0.0, 0.5, 0.2209], ["Ga", 0.1667, 0.8333, 0.2209], ["Ga", 0.0, 0.0, 0.2209], ["Ga", 0.1667, 0.3333, 0.2209], ["Ga", 0.3333, 0.6667, 0.2209], ["Ga", 0.3333, 0.1667, 0.2209], ["Ga", 0.5, 0.5, 0.2209], ["Ga", 0.6667, 0.8333, 0.2209], ["Ga", 0.5, 0.0, 0.2209], ["Ga", 0.6667, 0.3333, 0.2209], ["Ga", 0.8333, 0.6667, 0.2209], ["Ga", 0.8333, 0.1667, 0.2209], ["N", 0.1667, 0.6667, 0.2345], ["N", 0.3333, 1.0, 0.2345], ["N", 0.1667, 0.1667, 0.2345], ["N", 0.3333, 0.5, 0.2345], ["N", 0.5, 0.8333, 0.2345], ["N", 0.5, 0.3333, 0.2345], ["N", 0.6667, 0.6667, 0.2345], ["N", 0.8333, 1.0, 0.2345], ["N", 0.6667, 0.1667, 0.2345], ["N", 0.8333, 0.5, 0.2345], ["N", 0.0, 0.8333, 0.2345], ["N", 1.0, 0.3333, 0.2345], ["H", 0.3333, 1.0, 0.2562], ["H", 0.1667, 0.1667, 0.2562], ["H", 0.3333, 0.5, 0.2562], ["H", 0.5, 0.8333, 0.2562], ["H", 0.6667, 0.6667, 0.2562], ["H", 0.6667, 0.1667, 0.2562], ["H", 0.8333, 0.5, 0.2562], ["H", 0.0, 0.8333, 0.2562], ["H", 1.0, 0.3333, 0.2562], ["O", 0.6292, 0.3012, 0.6361], ["Nd", 0.0401, 0.6971, 0.9266], ["O", 0.0942, 0.4804, 0.8], ["O", 0.6604, 0.3231, 0.9568], ["O", 0.5237, 0.0747, 0.7935], ["O", 0.8658, 0.7032, 0.6354], ["Nd", 0.1098, 0.7116, 0.7941], ["O", 0.6067, 0.3311, 0.8896], ["O", 0.8305, 0.6688, 0.9021], ["O", 0.359, 0.1845, 0.8683], ["Nd", 0.0257, 0.0414, 0.7967], ["O", 0.9723, 0.0009, 0.6345], ["O", 0.5069, 0.0358, 0.6345], ["Nd", 0.7293, 0.5004, 0.789], ["O", 0.3096, 0.5238, 0.8295], ["O", 0.5735, 0.0524, 0.8703], ["O", 0.8607, 0.2716, 0.7083], ["O", 0.3585, 0.6536, 0.9616], ["O", 0.2272, 0.3906, 0.7158], ["Nd", 0.031, 0.8662, 0.6711], ["P", 0.84, 0.0057, 0.6468], ["O", 0.9378, 0.1258, 0.7609], ["P", 0.4588, 0.3165, 0.8852], ["Nd", 0.3186, 0.9512, 0.8659], ["Nd", 0.5473, 0.7247, 0.7909], ["O", 0.8421, 0.1375, 0.6352], ["O", 0.3653, 0.8144, 0.7839], ["Nd", 0.9531, 0.7947, 0.8574], ["O", 0.9751, 0.0235, 0.9006], ["O", 0.8158, 0.1597, 0.9566], ["O", 0.6972, 0.4101, 0.705], ["O", 0.9364, 0.6296, 0.7593], ["O", 0.1847, 0.3438, 0.6385], ["P", 0.3504, 0.0011, 0.9513], ["O", 0.4137, 0.9953, 0.7449], ["O", 0.1373, 0.5786, 0.9081], ["O", 0.0911, 0.9037, 0.7694], ["O", 0.6596, 0.5567, 0.7417], ["Nd", 0.6518, 0.4909, 0.9308], ["O", 0.4806, 0.0028, 0.964], ["O", 0.6166, 0.339, 0.8237], ["O", 0.3645, 0.158, 0.6356], ["O", 0.2173, 0.8622, 0.9606], ["O", 0.0759, 0.0027, 0.7119], ["Nd", 0.1696, 0.1547, 0.9268], ["Nd", 0.7933, 0.378, 0.8535], ["O", 0.5237, 0.5264, 0.6365], ["Nd", 0.959, 0.17, 0.8659], ["O", 0.1489, 0.3167, 0.8988], ["Nd", 0.9416, 0.5082, 0.7216], ["Nd", 0.6543, 0.1407, 0.9213], ["O", 0.8294, 0.2197, 0.8324], ["O", 0.6215, 0.795, 0.9619], ["O", 0.7826, 0.8144, 0.7815], ["P", 0.4908, 0.6561, 0.9511], ["P", 0.2842, 0.5451, 0.7296], ["O", 0.5485, 0.5324, 0.8003], ["Nd", 0.2951, 0.5465, 0.8825], ["Nd", 0.0022, 0.1846, 0.7161], ["O", 0.1593, 0.3057, 0.9604], ["Nd", 0.6344, 0.1803, 0.7213], ["O", 0.7578, 0.3286, 0.7588], ["Nd", 0.2668, 0.0896, 0.7458], ["Nd", 0.3979, 0.3376, 0.8206], ["O", 0.8986, 0.5972, 0.8261], ["Nd", 0.7068, 0.5296, 0.662], ["P", 0.1511, 0.6696, 0.6472], ["O", 0.954, 0.9858, 0.841], ["O", 0.3544, 0.6407, 0.7037], ["O", 0.1246, 0.858, 0.8916], ["O", 0.4209, 0.8, 0.876], ["O", 0.8551, 0.0037, 0.6786], ["O", 0.1518, 0.5489, 0.7383], ["O", 0.0218, 0.5399, 0.6344], ["O", 0.5049, 0.6438, 0.9196], ["O", 0.3301, 0.1212, 0.9631], ["Nd", 0.7791, 0.1733, 0.7874], ["O", 0.1259, 0.6796, 0.6782], ["O", 0.4669, 0.4425, 0.8699], ["P", 0.497, 0.159, 0.6473], ["O", 0.4858, 0.2968, 0.7338], ["O", 0.1578, 0.86, 0.8314], ["O", 0.1184, 0.279, 0.8231], ["O", 0.6055, 0.9563, 0.7611], ["P", 0.5861, 0.4387, 0.7207], ["P", 0.4717, 0.9577, 0.7718], ["O", 0.411, 0.3147, 0.9159], ["O", 0.6767, 0.9319, 0.8947], ["O", 0.4969, 0.1544, 0.679], ["O", 0.6174, 0.8759, 0.841], ["O", 0.0821, 0.4447, 0.8532], ["O", 0.8221, 0.6694, 0.9592], ["O", 0.9969, 0.9817, 0.9585], ["O", 0.2841, 0.6611, 0.638], ["O", 0.3845, 0.5758, 0.7539], ["O", 0.8787, 0.6878, 0.6957], ["Nd", 0.8147, 0.8583, 0.9258], ["O", 0.8464, 0.2791, 0.8973], ["P", 0.5772, 0.9126, 0.8692], ["P", 0.1478, 0.4331, 0.8248], ["Nd", 0.0202, 0.3674, 0.9327], ["O", 0.5237, 0.4797, 0.6957], ["O", 0.0043, 0.5273, 0.9617], ["O", 0.3766, 0.0206, 0.9198], ["O", 0.2624, 0.1852, 0.786], ["Nd", 0.345, 0.4925, 0.6687], ["Nd", 0.8885, 0.7973, 0.7425], ["O", 0.1696, 0.8096, 0.6338], ["O", 0.5015, 0.5307, 0.9641], ["O", 0.7065, 0.8742, 0.6357]]}, "definitions": "The barrier for holes is the channel's valence edge less the insulator's, and that for electrons is the insulator's conduction edge less the channel's. By our own rule, the glass's valence edge passes over one filled level for every 20 anions, which in oxides usually puts it 0.2 to 0.7 eV under the highest, and with nitrogen can put it further. Its conduction edge passes over up to as many empty levels that are spread over fewer than ten atoms.", "run_times": ["r²SCAN and HSE06 on the channel's crystal in our DFT code (4 atoms): 11 s on 16 vCPUs (Intel Xeon).", "melt, quench and vibrations of the glass with PET-MAD, 6 runs (101 atoms): 1,680 to 4,231 s each on 4 vCPUs (AMD EPYC).", "r²SCAN relaxation of the glass in our DFT code, 6 runs (101 atoms): 338 to 724 s each on 16 vCPUs (Intel Xeon).", "levels of the glass in our DFT code, once with HSE06 and twice with dielectric-dependent PBE0, 6 runs (101 atoms): 313 to 523 s each on 16 vCPUs (Intel Xeon).", "melt and quench of the insulator on the channel with PET-MAD, 10 runs (278 atoms): 534 to 1,595 s each on 16 vCPUs (AMD EPYC, Intel Xeon).", "r²SCAN relaxation of the stack in our DFT code, 10 runs (368 atoms): 575 to 1,674 s each on 16 vCPUs (Intel Xeon)."]}